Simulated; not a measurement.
{"formula": "LaPt3Cu2", "space_group": "P6/mmm", "property": "plasma frequency and Fermi velocity", "method": {"name": "r²SCAN", "program": "The DFT code and BoltzTraP2 26.3.1", "known_error": "In our tests on 28 metals, its plasma frequencies missed the measured ones by 13% in the median and were mostly too high, most of all in the magnets Fe and FeSn, at 1.7 and 2.6 times the measured."}, "notes": ["BoltzTraP2 interpolated the bands from 396 irreducible k-points. The sums over the Fermi surface are at 300 K, without spin–orbit coupling. The plasma frequency is Drude's, unscreened. All electrons are taken to have one mean free path λ, which isn't calculated. Correlations that make electrons heavier are left out."], "values": {"plasma_frequency_eV": 4.38, "rms_fermi_velocity_1e5_m_per_s": 5.47, "resistivity_times_mean_free_path_1e-16_ohm_m2": 14.8, "lowest_plasma_frequency_eV": 3.91, "highest_plasma_frequency_eV": 5.2, "resistivity_times_mean_free_path_along_best_axis_1e-16_ohm_m2": 11.3, "resistivity_times_mean_free_path_along_worst_axis_1e-16_ohm_m2": 17.4}, "structure": {"cell": {"a": 5.431, "c": 4.071}, "sites": [["La", "1a", 0, 0, 0], ["Pt", "3g", 0.5, 0, 0.5], ["Cu", "2c", "1/3", "2/3", 0]], "relaxed_in": "r²SCAN", "starting_structure": "a calculated one from the Open Quantum Materials Database"}, "ground_state": {"method": "r²SCAN", "program": "dft", "energy_above_hull_meV_per_atom": 0, "magnetic_order": "none"}, "notes_on_the_results": {"notes": ["The plasma frequency is 3.91 eV in the ab plane and 5.20 along c, with a root mean square of 4.38. On their own k-mesh, these sums have 0.43 states per eV and atom at the Fermi level.", "The resistivity times λ is 17.4 × 10⁻¹⁶ Ω m² in the ab plane and 11.3 along c, with a harmonic mean of 14.8."]}, "run_times": {"this_property": ["r²SCAN single point with band energies, 4 runs (6 atoms, 490 k-points): from 13 s (bands at 84 k-points) to 27 s (bands at 320 k-points) on 4 vCPUs (AMD EPYC), summing to 78 s.", "r²SCAN single point with band energies (6 atoms, 490 k-points, bands at 396 k-points): 8 s on 16 vCPUs (AMD EPYC).", "BoltzTraP2, band interpolation and Boltzmann transport, 3 runs (6 atoms, 7 bands): from 9 s (171 irreducible k-points) to 12 s (396 irreducible k-points) on 4 vCPUs (AMD EPYC), summing to 33 s.", "Together these used 9.5 vCPU-minutes."]}}